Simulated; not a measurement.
{"formula": "Nd7AsBr12", "space_group": "R-3", "property": "plasma frequency and Fermi velocity", "method": {"name": "r²SCAN+rVV10", "program": "Our DFT code and BoltzTraP2 26.3.1", "known_error": "In our tests on 28 metals, its plasma frequencies missed the measured ones by 13% in the median and were mostly too high, most of all in the magnets Fe and FeSn, at 1.7 and 2.6 times the measured."}, "notes": ["BoltzTraP2 interpolated the bands from 3914 irreducible k-points. The sums over the Fermi surface are at 300 K, without spin–orbit coupling. The plasma frequency is Drude's, unscreened. All electrons are taken to have one mean free path λ, which isn't calculated. Correlations that make electrons heavier are left out.", "The remaining notes are on the crystal's structure and ground state.", "Nd is calculated as trivalent, with its 4f electrons held in the core, so their moment and levels are left out. Its PAW file is pslibrary's, regenerated with an added f projector that was set by agreement with VASP.", "Nd is really divalent in salts such as its diiodide, but is held trivalent here. This crystal's salt-forming anions can't take three electrons from each Nd, so it may really hold Nd²⁺, with another gap, volume and energy, or lie above a mixture that does."], "caution": "Some of these results are doubtful; see the notes after them.", "values": {"plasma_frequency_eV": 0.65, "rms_fermi_velocity_1e5_m_per_s": 1.82, "resistivity_times_mean_free_path_1e-16_ohm_m2": 233, "lowest_plasma_frequency_eV": 0.46, "highest_plasma_frequency_eV": 0.92, "resistivity_times_mean_free_path_along_best_axis_1e-16_ohm_m2": 120, "resistivity_times_mean_free_path_along_worst_axis_1e-16_ohm_m2": 439}, "structure": {"cell": {"a": 14.993, "c": 10.007}, "sites": [["Nd", "3a", 0, 0, 0], ["Nd", "18f", 0.0493, 0.1709, 0.3417], ["As", "3b", 0, 0, 0.5], ["Br", "18f", 0.0221, 0.5902, 0.1684], ["Br", "18f", 0.0529, 0.1861, 0.8423]], "relaxed_in": "r²SCAN+rVV10", "starting_structure": "a calculated one from the Alexandria database"}, "ground_state": {"method": "r²SCAN+rVV10", "program": "our DFT code", "energy_above_hull_meV_per_atom": 16, "magnetic_order_without_4f_moments": "none"}, "notes_on_the_results": {"notes": ["The plasma frequency is 0.46 eV in the ab plane and 0.92 along c, with a root mean square of 0.65. On their own k-mesh, these sums have 0.16 states per eV and atom at the Fermi level.", "The resistivity times λ is 439 × 10⁻¹⁶ Ω m² in the ab plane and 120 along c, with a harmonic mean of 233.", "In this method it has few carriers, whose number rests on a slight overlap of the bands, so these figures are only rough."]}, "run_times": {"this_property": ["Our DFT code, r²SCAN+rVV10 single point with band energies, 13 runs (20 atoms, 80 k-points): from 15 s (bands at 23 k-points) to 3.8 min (bands at 320 k-points) on 16 vCPUs (Intel Xeon), summing to 27 min.", "BoltzTraP2, band interpolation and Boltzmann transport, 5 runs (20 atoms, 6 bands): from 2 s (23 irreducible k-points) to 12 s (1,342 irreducible k-points) on 4 vCPUs, summing to 21 s.", "BoltzTraP2, band interpolation and Boltzmann transport (20 atoms, 6 bands, 3,914 irreducible k-points): 44 s on 32 vCPUs (AMD EPYC).", "Together these used 7.6 vCPU-hours."]}}